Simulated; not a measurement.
{"material": "amorphous SiO₂/largely crystalline HfO₂ with an oxide layer of 50% Dy and 50% Nb", "family": "dipole layers between amorphous silica and largely crystalline hafnia", "design": {"dopant": "Dy", "codopant": "Nb", "share": 50}, "added_cations_1e14_per_cm2": {"Dy": 3.63, "Nb": 3.63}, "method": "Learned potentials made this structure. NEP89 quenched the two films, and PET-MAD relaxed them, and then, with every mass set to 25 u, melted the middle of the stack at 5000 K, held it at 3200 K for 4.5 ps, cooled it to 1400 K in 9 ps and then to 100 K, and relaxed it. r²SCAN in our DFT code at 500 eV (PAW, Γ point, dipole correction) then relaxed it for up to 12 steps, towards 0.12 eV/Å. Atoms tagged 0 stayed where the potentials put them, and those tagged 2 moved as one body. The undoped stacks' and crystalline oxides' values were calculated beforehand in our DFT code, with the same PAW files. A threshold shift is the vacuum step of a blank, which is the same stack with a layer of HfO₂, less this stack's. The learned potential is poor for open 4f shells, so it melted Y in place of Dy, and only the DFT relaxation tells the two apart. There Dy is trivalent, with its 4f electrons held in the core, so their levels are left out of the gap.", "check_against_measurements": "This method missed its check: for six elements, differences between mean shifts were 0.32 V off, where 0.25 was allowed and predicting no change gives 0.44. That supports a large change's direction, and not its size. The other quantities are unchecked. Measured with Dy alone, in other stacks: about −0.25 V from a 1 nm cap, of which an unknown share reached the interface (Van Elshocht et al., Journal of Vacuum Science and Technology B 27, 209, 2009). No measured shift was compared for Nb.", "limits": "There is no silicon channel, gate metal or fixed charge, and the layer was put at the interface by hand. The potentials have no explicit long-range electrostatics. PET-MAD's energies favour large dipoles more than r²SCAN's do, so it probably exaggerates differences between layers. The slab's free faces can set its gap. The melt's height is fixed by an assumed volume for each oxide, which the added thickness mostly repeats.", "note": "This is one small glass. Its step scatters from glass to glass by 0.6 to 1.2 V, depending on the layer, so only the mean of many is a prediction. A state's shares are as our DFT code divides it among the atoms, and another division would give other shares.", "caution": "Some of these results are doubtful; see the notes after them.", "zero_of_the_shifts": "The blank only adds HfO₂ to HfO₂, which should shift nothing, yet its vacuum step lies 0.26 ± 0.05 V from that of the stack with no layer, for an unknown cause. So the zero of these shifts is unsure by about that much, and those from the blank were mostly more negative than the measured ones.", "threshold_shift_of_all_cells_V": {"mean": -0.308, "standard_error": 0.074, "cells": 126, "mean_from_the_stack_with_no_layer": -0.041}, "r2SCAN": {"vacuum_step_hafnia_less_silica_eV": -1.348, "slab_gap_eV": 3.538, "highest_filled_state_shares": {"O": 0.96, "Si": 0.02, "Hf": 0.0, "Dy": 0.02, "Nb": 0.0}, "lowest_empty_state_shares": {"O": 0.36, "Si": 0.0, "Hf": 0.07, "Dy": 0.02, "Nb": 0.55}, "threshold_shift_V": -0.24, "largest_force_left_eV_per_angstrom": 0.066, "dopants": {"Dy": {"effective_coordination_number": 4.91, "oxygen_bond_angstrom": 2.224, "share_of_its_oxygens_on_Si": 0.5, "share_of_its_oxygens_on_Hf": 0.33}, "Nb": {"effective_coordination_number": 4.3, "oxygen_bond_angstrom": 1.896, "share_of_its_oxygens_on_Si": 0.25, "share_of_its_oxygens_on_Hf": 0.44}}, "Si_O_Si_bridges": 42, "oxygens_on_one_Si": 12, "O_O_bonds": 0}, "structure_from_the_learned_potentials": {"cell_angstrom": [10.5, 10.5, 30.0], "elements": "O Si O O Si O O O O O O O Si Si O O Si Si O O Si O O O O O O Si Si O Si Si O Si Si Si O Si O O O Si Si O O O O O Si Si O O Si Si O O O O O O Si O O O O Si O O O O Si O O O O Hf O O Hf O O O O O O O Hf O O O O O O Hf O O O O Hf O O O Hf Hf O O Hf Hf O O O O O O O O Hf O Hf O Hf Hf O Hf O Hf O Hf O Hf Hf O Hf O O Hf O Hf Hf O O Hf O Hf O O Dy O O O O O Nb O Dy Nb Nb O O O O O Nb O Dy Dy O O", "tags": "111010100010011100000100100111111011000101011111000100100001010010110010122222112211112221212122112212111122211111121222122221212111212122211211111111111111111111111111", "positions_angstrom": [[2.101, 6.709, 9.485], [8.474, 6.721, 14.427], [8.476, 3.066, 12.243], [10.174, 3.996, 5.479], [4.83, 1.59, 11.736], [6.128, 1.006, 5.957], [5.491, 1.631, 10.274], [4.032, 7.667, 8.58], [0.287, 7.834, 7.795], [8.171, 8.088, 8.144], [5.899, 2.186, 12.765], [9.475, 1.37, 5.87], [5.433, 10.312, 6.851], [3.012, 5.238, 9.546], [9.715, 9.086, 10.119], [9.876, 1.079, 11.278], [9.619, 8.668, 8.545], [2.504, 10.096, 7.113], [2.319, 4.42, 5.857], [2.261, 8.677, 6.311], [0.765, 8.012, 6.25], [7.194, 7.161, 10.312], [1.303, 0.606, 6.74], [10.314, 9.224, 5.64], [9.707, 5.713, 14.336], [5.412, 8.695, 6.534], [7.575, 3.194, 5.781], [0.642, 0.7, 16.038], [4.2, 9.017, 12.143], [4.263, 5.517, 10.497], [7.202, 8.013, 11.719], [7.086, 3.289, 13.133], [9.897, 3.762, 10.077], [4.936, 7.294, 7.276], [2.248, 3.503, 11.786], [9.8, 2.752, 11.378], [6.409, 2.52, 8.083], [6.594, 1.3, 9.144], [6.242, 6.45, 7.723], [0.692, 3.09, 12.261], [8.523, 5.543, 8.703], [8.879, 10.404, 10.711], [10.264, 0.127, 6.524], [8.007, 0.897, 9.752], [6.324, 9.651, 18.692], [7.277, 5.975, 15.288], [5.559, 8.051, 12.116], [7.771, 9.553, 11.607], [9.132, 2.937, 6.187], [0.816, 5.0, 6.111], [6.099, 10.469, 8.334], [3.23, 8.65, 10.913], [6.217, 2.586, 6.458], [9.75, 4.507, 8.577], [4.62, 6.028, 14.801], [9.269, 3.171, 7.792], [0.504, 5.069, 7.709], [4.152, 6.164, 6.4], [0.719, 6.55, 5.547], [4.589, 0.051, 12.184], [3.755, 4.588, 6.63], [2.049, 4.179, 10.34], [2.544, 9.824, 8.705], [3.454, 4.271, 8.194], [7.907, 7.278, 12.977], [7.463, 6.754, 8.716], [3.358, 2.308, 11.741], [6.44, 4.699, 12.732], [3.888, 0.28, 6.71], [4.923, 3.544, 6.132], [2.814, 8.241, 9.414], [9.679, 10.195, 7.987], [7.156, 0.054, 16.1], [2.755, 2.465, 22.501], [0.03, 2.457, 22.696], [4.16, 7.707, 22.991], [2.788, 0.708, 24.452], [8.039, 0.709, 24.452], [10.315, 4.236, 19.339], [3.941, 7.554, 20.661], [0.023, 5.954, 22.7], [8.033, 4.208, 24.467], [1.069, 5.809, 18.791], [3.443, 5.406, 18.696], [3.792, 2.572, 18.966], [5.377, 4.251, 16.933], [9.406, 4.204, 22.991], [2.783, 4.206, 24.462], [0.349, 0.702, 24.511], [9.745, 0.507, 16.872], [2.747, 5.951, 22.504], [6.648, 4.225, 20.545], [7.997, 5.951, 22.506], [7.646, 6.044, 20.367], [8.006, 2.467, 22.506], [0.03, 9.452, 22.692], [4.04, 7.155, 17.135], [6.087, 6.028, 18.817], [1.497, 2.456, 24.084], [8.036, 7.705, 24.457], [0.636, 9.515, 19.225], [5.595, 7.711, 24.521], [5.145, 7.937, 18.943], [0.038, 0.93, 18.842], [1.998, 4.529, 16.436], [9.111, 4.181, 20.912], [4.159, 4.208, 22.991], [6.748, 2.46, 24.088], [5.276, 9.456, 22.699], [6.575, 0.728, 20.584], [1.374, 0.881, 20.505], [1.009, 2.167, 15.383], [8.751, 8.915, 18.513], [3.94, 4.255, 20.892], [9.128, 7.739, 20.832], [0.345, 7.705, 24.516], [5.161, 4.212, 19.135], [5.599, 0.708, 24.514], [9.411, 7.703, 22.988], [5.592, 4.208, 24.52], [7.748, 9.516, 20.335], [4.165, 0.71, 22.987], [2.784, 7.704, 24.458], [6.743, 5.957, 24.091], [5.28, 2.46, 22.698], [7.74, 2.42, 20.357], [5.273, 5.959, 22.705], [2.35, 9.528, 20.386], [2.754, 9.455, 22.503], [2.522, 5.905, 20.432], [10.427, 7.627, 19.117], [9.116, 2.594, 18.836], [1.496, 9.452, 24.083], [6.422, 7.825, 16.937], [8.006, 9.455, 22.504], [2.465, 2.554, 20.471], [0.342, 4.203, 24.517], [9.416, 0.704, 22.986], [6.746, 9.456, 24.085], [3.863, 0.759, 20.836], [1.294, 4.24, 20.788], [1.492, 5.952, 24.088], [6.593, 7.823, 20.477], [5.014, 0.756, 19.062], [1.651, 0.652, 17.347], [0.6, 8.025, 12.937], [0.929, 4.447, 14.471], [1.398, 7.628, 20.563], [9.137, 0.65, 20.594], [0.983, 9.972, 15.019], [1.15, 2.741, 18.73], [4.692, 1.277, 17.008], [5.652, 6.031, 16.238], [7.376, 3.035, 14.686], [2.778, 2.463, 16.979], [1.633, 8.333, 14.259], [7.84, 9.061, 16.785], [9.05, 5.899, 18.918], [1.858, 6.64, 15.116], [3.4, 8.558, 13.475], [1.078, 7.701, 17.323], [8.725, 8.07, 15.404], [2.289, 6.308, 17.127], [2.673, 4.518, 12.988], [6.588, 2.181, 16.446], [4.669, 5.727, 12.575], [3.752, 9.527, 18.928], [6.384, 2.455, 18.736]]}, "structure_after_r2SCAN": {"cell_angstrom": [10.5, 10.5, 30.0], "elements": "O Si O O Si O O O O O O O Si Si O O Si Si O O Si O O O O O O Si Si O Si Si O Si Si Si O Si O O O Si Si O O O O O Si Si O O Si Si O O O O O O Si O O O O Si O O O O Si O O O O Hf O O Hf O O O O O O O Hf O O O O O O Hf O O O O Hf O O O Hf Hf O O Hf Hf O O O O O O O O Hf O Hf O Hf Hf O Hf O Hf O Hf O Hf Hf O Hf O O Hf O Hf Hf O O Hf O Hf O O Dy O O O O O Nb O Dy Nb Nb O O O O O Nb O Dy Dy O O", "tags": "111010100010011100000100100111111011000101011111000100100001010010110010122222112211112221212122112212111122211111121222122221212111212122211211111111111111111111111111", "positions_angstrom": [[2.096, 6.741, 9.495], [8.598, 6.854, 14.263], [8.487, 3.056, 12.083], [10.174, 3.996, 5.479], [4.878, 1.64, 11.75], [6.128, 1.006, 5.957], [5.541, 1.66, 10.295], [4.032, 7.667, 8.58], [0.287, 7.834, 7.795], [8.171, 8.088, 8.144], [5.925, 2.28, 12.787], [9.475, 1.37, 5.87], [5.433, 10.312, 6.851], [3.014, 5.272, 9.508], [9.717, 9.094, 10.114], [9.931, 1.084, 11.217], [9.619, 8.668, 8.545], [2.504, 10.096, 7.113], [2.319, 4.42, 5.857], [2.261, 8.677, 6.311], [0.765, 8.012, 6.25], [7.142, 7.196, 10.279], [1.303, 0.606, 6.74], [10.314, 9.224, 5.64], [9.81, 5.842, 14.164], [5.412, 8.695, 6.534], [7.575, 3.194, 5.781], [0.782, 0.978, 15.742], [4.208, 9.09, 12.156], [4.295, 5.557, 10.404], [7.187, 8.091, 11.648], [7.15, 3.401, 12.978], [9.967, 3.786, 10.046], [4.936, 7.294, 7.276], [2.294, 3.519, 11.718], [9.861, 2.752, 11.314], [6.409, 2.52, 8.083], [6.594, 1.3, 9.144], [6.242, 6.45, 7.723], [0.746, 3.107, 12.196], [8.523, 5.543, 8.703], [8.897, 10.438, 10.661], [10.264, 0.127, 6.524], [8.04, 0.934, 9.695], [6.569, 9.922, 18.313], [7.398, 6.126, 15.118], [5.564, 8.116, 12.113], [7.732, 9.632, 11.524], [9.132, 2.937, 6.187], [0.816, 5.0, 6.111], [6.099, 10.469, 8.334], [3.272, 8.685, 10.91], [6.217, 2.586, 6.458], [9.75, 4.507, 8.577], [4.683, 6.11, 14.674], [9.269, 3.171, 7.792], [0.504, 5.069, 7.709], [4.152, 6.164, 6.4], [0.719, 6.55, 5.547], [4.642, 0.11, 12.196], [3.755, 4.588, 6.63], [2.072, 4.193, 10.284], [2.544, 9.824, 8.705], [3.454, 4.271, 8.194], [7.978, 7.36, 12.838], [7.463, 6.754, 8.716], [3.402, 2.332, 11.706], [6.494, 4.776, 12.501], [3.888, 0.28, 6.71], [4.923, 3.544, 6.132], [2.828, 8.261, 9.422], [9.679, 10.195, 7.987], [7.367, 0.241, 15.688], [2.97, 2.731, 22.144], [0.244, 2.722, 22.339], [4.374, 7.972, 22.634], [3.002, 0.974, 24.095], [8.254, 0.974, 24.095], [10.528, 4.51, 18.98], [4.16, 7.791, 20.304], [0.238, 6.219, 22.343], [8.248, 4.473, 24.11], [1.268, 6.11, 18.427], [3.622, 5.571, 18.358], [3.999, 2.782, 18.636], [5.559, 4.377, 16.674], [9.621, 4.469, 22.634], [2.998, 4.471, 24.105], [0.563, 0.968, 24.154], [9.895, 0.878, 16.605], [2.961, 6.217, 22.147], [6.863, 4.496, 20.203], [8.211, 6.217, 22.149], [7.866, 6.3, 20.007], [8.221, 2.733, 22.149], [0.244, 9.717, 22.335], [4.18, 7.414, 16.886], [6.253, 6.257, 18.421], [1.712, 2.722, 23.726], [8.251, 7.97, 24.1], [0.866, 9.786, 18.854], [5.809, 7.977, 24.164], [5.344, 8.214, 18.584], [0.238, 1.21, 18.52], [2.168, 4.69, 16.225], [9.324, 4.468, 20.554], [4.374, 4.473, 22.634], [6.963, 2.725, 23.731], [5.49, 9.722, 22.342], [6.797, 0.957, 20.273], [1.58, 1.14, 20.183], [1.174, 2.429, 15.097], [8.97, 9.182, 18.157], [4.14, 4.498, 20.552], [9.347, 8.005, 20.466], [0.559, 7.97, 24.159], [5.356, 4.43, 18.816], [5.814, 0.973, 24.157], [9.626, 7.968, 22.631], [5.807, 4.473, 24.163], [7.975, 9.763, 19.987], [4.38, 0.975, 22.63], [2.999, 7.97, 24.102], [6.958, 6.222, 23.734], [5.495, 2.726, 22.341], [7.954, 2.679, 20.029], [5.487, 6.225, 22.348], [2.552, 9.796, 20.044], [2.968, 9.721, 22.146], [2.738, 6.172, 20.075], [10.645, 7.919, 18.724], [9.312, 2.878, 18.508], [1.71, 9.718, 23.726], [6.535, 8.064, 16.612], [8.22, 9.72, 22.147], [2.657, 2.823, 20.123], [0.556, 4.469, 24.16], [9.631, 0.97, 22.629], [6.961, 9.722, 23.728], [4.065, 1.013, 20.504], [1.491, 4.521, 20.43], [1.707, 6.217, 23.73], [6.81, 8.073, 20.087], [5.232, 0.997, 18.758], [1.845, 0.891, 17.007], [0.646, 8.192, 12.824], [1.031, 4.586, 14.299], [1.611, 7.896, 20.18], [9.353, 0.914, 20.244], [0.996, 10.242, 14.725], [1.358, 2.996, 18.398], [4.94, 1.464, 16.719], [5.792, 6.188, 16.06], [7.562, 3.299, 14.51], [3.033, 2.658, 16.639], [1.596, 8.486, 14.201], [7.963, 9.272, 16.483], [9.248, 6.166, 18.547], [1.966, 6.686, 14.827], [3.386, 8.709, 13.488], [1.237, 7.955, 16.852], [8.901, 8.219, 15.184], [2.468, 6.502, 16.777], [2.759, 4.579, 12.86], [6.862, 2.329, 16.217], [4.714, 5.805, 12.457], [3.969, 9.785, 18.603], [6.591, 2.678, 18.46]]}, "notes_on_the_results": {"known_limit": "Where our DFT code holds a lanthanide's 4f shell in the core, it uses pslibrary's PAW files with an added f projector. That projector was set by agreement with VASP, so a repeat in VASP isn't wholly independent. "}, "run_times": ["melt and quench of 2 cells with the learned potential PET-MAD, 64 runs (168 atoms): 1,987 to 5,715 s each on 4 vCPUs (AMD EPYC, Intel Xeon).", "r²SCAN relaxation in our DFT code, 127 runs (168 atoms): 121 to 622 s each on 16 vCPUs (AMD EPYC, Intel Xeon).", "HSE06 single point in our DFT code, 4 runs (168 atoms): 424 to 1,151 s each on 16 vCPUs (AMD EPYC, Intel Xeon)."]}